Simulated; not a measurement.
{"formula": "Sr2Ag5Zn4", "space_group": "Fmmm", "property": "optical response and colour of a metal", "method": {"name": "r²SCAN", "program": "dft", "known_error": "In our tests on 21 metals, its reflectance near 633 nm missed the measured one by 4 percentage points in the median, but by 19 to 28 in copper, TiN and AuAl₂, and in an earlier test by 38 in VN."}, "notes": ["The spectrum is that of independent particles, without local fields or spin–orbit coupling. The free electrons' damping isn't calculated, but taken as 0.1 eV. The transitions between bands are smeared by 0.1 eV, and their lifetimes, which would smooth peaks and dips, are left out.", "A reflectance is a flat surface's at normal incidence, and the colour is that of its mirror reflection in daylight. They and ε are means over polarisations. The film is free-standing and has that mean ε, and the sunlight is AM1.5G. The sphere is far smaller than the wavelength, and a value for a range is a mean over photon energy.", "r²SCAN puts the filled d bands of Ag too high, so any transitions from them begin too low, in a true metal by some tenths of an eV.", "The lowest plasmon is taken as the first energy at which ε₁ rises through zero with an ε₂ under 2, or under 5 if that zero is sharp. The strongest peak of energy loss can lie far higher. Over 8 eV ε₁ often grazes zero, so the plasmon can be many eV wide, and another zero could have counted. Its energy hasn't been tested against measurement."], "values": {"unscreened_plasma_energy_of_free_electrons_eV": 4.74, "least_unscreened_plasma_energy_over_polarisations_eV": 4.26, "polarisation_of_plasmon_and_onset": "along c", "lowest_plasmon_eV": 8.65, "interband_onset_eV": null, "reflectance_percent": {"450 nm": 65, "550 nm": 77, "633 nm": 79, "650 nm": 78}, "permittivity_at_633_nm": {"ε1": -16, "ε2": 10}, "interband_ε2": {"0.5 eV": 128, "0.75 eV": 72, "1 eV": 43, "1.25 eV": 25, "1.5 eV": 16, "2 eV": 8.9, "3 eV": 4.6, "5 eV": 3.6}, "plasmonic_quality_−ε1/ε2_at_633_nm": 1.6, "colour_CIELAB": {"L*": 90, "a*": -2, "b*": 9, "C*": 9}, "sunlight_absorbed_by_an_opaque_piece_percent": 24, "daylight_through_a_10_nm_film_percent": 41, "width_of_hyperbolic_range_eV": 0.0, "absorption_of_a_small_sphere_in_water_um2_per_um3": {"400 to 700 nm": 30, "700 to 1350 nm": 3.3}, "mean_interband_ε2_from_800_to_2500_nm": 51}, "structure": {"cell": {"a": 5.91, "b": 9.788, "c": 16.219}, "sites": [["Sr", "8i", 0, 0, 0.3628], ["Ag", "4a", 0, 0, 0], ["Ag", "8e", 0.25, 0.25, 0], ["Ag", "8f", 0.25, 0.25, 0.25], ["Zn", "16m", 0, 0.1535, 0.1299]], "relaxed_in": "r²SCAN", "starting_structure": "a calculated one from the Alexandria database"}, "ground_state": {"method": "r²SCAN", "program": "dft", "energy_above_hull_meV_per_atom": 39, "magnetic_order": "none"}, "notes_on_the_results": {"notes": ["The free electrons' plasma energy is 4.74 eV (4.3 along a, 4.6 along b and 5.3 along c). The plasmon is given for light polarised along c, where the crystal conducts best. With the transitions between bands, the lowest plasmon lies at 8.65 eV, where that polarisation's ε₁ rises through zero and ε₂, with the free electrons' part, is 1.2.", "For light polarised along c, the ε₂ of the transitions between bands is already over 1 at 0.3 eV, the lowest energy that is looked at, so no onset is given. A clear window, in which it stays under 1 just above the plasmon, is looked for only where the plasmon lies under 5 eV.", "At 633 nm, by axis, ε is −16 + 14i along a, −13 + 11i along b and −21 + 5.2i along c. Depending on the polarisation, it reflects 74% along a, 72% along b and 90% along c, a contrast of 18 points.", "Between 0.5 and 5 eV, a small sphere of it in water absorbs with its most prominent peak at 3.64 eV, where its cross-section for each volume is 103 μm² per μm³ and ε is −3.0 + 2.1i for the polarisation that absorbs most. The sphere's plasmon needs ε₁ near −3.5 and a small ε₂."]}, "run_times": {"this_property": ["r²SCAN single point with independent-particle optics (11 atoms, 288 k-points, 144-point k-mesh for the optics, 161 bands, k·p interpolation between the k-points): 3.3 min on 4 vCPUs (AMD EPYC)."]}}